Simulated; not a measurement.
{"subject": "A step of wet etching: the Ge–Si bond of GeH(GeH₃)(SiH₃)–SiH₃, attacked in water by HO₂⁻, as an oxidant, with 3 further water molecules", "context": "The cluster is a free molecule that stands for one site of SiGe, with no lattice to hold it. The etchant is met in the SC-1 clean. Clusters and etchants are crossed systematically, so this needn't be a workable etch, and one step's rate isn't a film's etch rate.", "cluster_smiles": "[SiH3][GeH:1]([GeH3])[SiH3:2]", "etchant_smiles": "[O-:3][OH:4]", "numbered_atoms": "1 is the centre, 2 leaves it, and 3 or an atom like it attacks, and parts from 4. Protons on N, O, S and halogens are free to move, so the names are of the starting forms.", "total_charge": -1, "method": {"search": "A learned potential (OrbMol-v2), with a correction for the solvent that we fitted to DFT, searched at random for the complexes, intermediates and saddles, with protons passing directly or by way of the other molecules. It kept only paths on which the named etchant breaks the named bond, though a water may bind the centre too, and which leave the cluster's other bonds whole. So an attack by another of the molecules, on another bond or on a capping group may be faster. Most of that search ran on a quicker network that we taught to copy the potential, which then refined the lowest. All structures are closed shells, so no path by way of radicals, or of the solid's own electrons and holes, was searched.", "structures_and_vibrations": "B3LYP-D4 in PySCF, in a C-PCM continuum of water with SMD's radii (but at least 2 Å for metals), then converged the lowest candidates, followed each saddle downhill to both its ends by relaxations in short steps, and gave the vibrations, by differences of its forces. Its basis is def2-SVP on H to F, and def2-TZVP on heavier atoms without the main groups' f functions, with diffuse functions on N, chalcogens and halogens. Every structure, vibration and energy here is from DFT or beyond. ", "energies": "Final energies are single points by PySCF, in the def2-TZVPD basis with density fitting, in SMD's continuum of water at 25 °C, with SMD18's radii for Br and I and at least 2 Å for each metal. Elements past Kr have def2's scalar-relativistic core potentials, and there is no other relativity, no spin–orbit coupling and no counterpoise correction. The second continuum is C-PCM, with 1.2 times the van der Waals radii (1.32 Å for H, and at least 2.4 Å for metals) and no surface tensions. The values in a vacuum are on the same structures. There most ions with two or more negative charges don't bind their last electrons, which only the basis holds in. CCSD(T) is a composite estimate of its basis limit in a vacuum, with ωB97M-V's solvation energy added: Hartree–Fock in quadruple zeta, MP2's correlation extrapolated from triple and quadruple zeta (both by PySCF), and Psi4's DLPNO-CCSD(T) less its local MP2 in triple zeta, with its normal cut-offs, but for a tight one on pairs and looser ones on triples. The bases are jun-cc-pV(n+d)Z for H, B to F and Al to Cl, cc-pwCVnZ for the d block, and aug-cc-pwCVnZ less its highest diffuse shell for the heavier p block, with core potentials from Cu on. The d block's outer cores and the heavier p block's d shells are correlated, and other cores are frozen. On 14 small reactions of ours, the local approximation was 0.014 eV (0.6% of their mean size) from canonical CCSD(T) on average, and at most 0.04 eV (3%), and bound every complex a little too weakly.", "charges_and_bond_orders": "Charges, Wiberg's bond orders (both in intrinsic atomic orbitals) and frontier levels are ωB97M-V's in SMD. Atoms are numbered by their lines in that point's own structure, and angles are in degrees.", "free_energies": "A free energy adds to each method's energy the zero-point and thermal terms of a rigid rotor and harmonic oscillator, with Grimme's free-rotor entropy for soft modes, at 1 mol/L. Each state is the lowest arrangement that was found for it, with no symmetry number or entropy of conformers, so values are for one bond. Changes of conformer and of hydrogen bonds, the moves of protons away from an intermediate's centre or within the reactants' and products' complexes, and a metal's uptake of water are all taken to be fast.", "barriers_and_rates": "The barrier is the largest rise in free energy along the path, from the separate reactants, their complex, or any intermediate that is reached before that rise's top. B3LYP-D4, with estimated thermal terms, judges which minima off the path are so reached. But where such a minimum seemed deep enough to raise the barrier, and its way in lay within about 30 kJ/mol of that top, ωB97M-V at 25 °C settles it for all methods. Every method's barrier is along the path that is lowest by ωB97M-V, which needn't be its own lowest. Rates are Eyring's, with no tunnelling or recrossing. The continuum is that of pure water at 25 °C at every temperature, which is a rough stand-in for a hot or concentrated bath, and its own entropy is counted in the energy. Bringing molecules together costs a gas's entropy here, so a barrier from the separate reactants probably grows too fast with temperature, by roughly 15 kJ/mol in 100 K, and these rates give no reliable activation energy."}, "known_errors": "These calculations missed their check against measurements, in every method. On 31 measured rates of molecules in water, ωB97M-V's barriers are 13 kJ/mol (17%) off on average, which is over a hundredfold in rate. It orders 49 of 53 clearly different pairs of molecules' rates rightly, but its differences are about as far off as the measured ones are large. Against 19 etch rates of Si, Ge and their compounds, each taken as one site's barrier, it's 27 kJ/mol (30%) off, and orders only 16 of 21 clear pairs rightly, so it doesn't predict selectivities. Its 22 activation energies are 30 kJ/mol (51%) too low on average. No molecule tested an oxidation, fluoride's attack on Si, or any bond of Si or Ge but Si–O, and nothing tested HfO₂, ZrO₂, a low-k film or any III–V compound but AlN. For bonds of Ge, ωB97M-V rightly makes SiGe slower than Si in TMAH, but with a barrier 40 kJ/mol (46%) too high. That of Ge in H₂O₂ is 57 (83%) too high, which wrongly makes it slower than Si there, though it really etches far faster. In our oxidations by peroxides, ωB97M-V is on average 14 kJ/mol (about 12% of the barrier) above CCSD(T) at 100 highest saddles whose O–O is over 1.7 Å, by up to 49, but on average level with it at 292 shorter ones. So a barrier with a long O–O is probably too high, and its choice between two mechanisms with unlike O–O lengths is unreliable. The products' complex is the lowest oxidised form that was found, which may lie further steps beyond the last saddle. In our own tests, three new searches in place of the one, with an earlier and less thorough way of following them up, moved 102 barriers by 4 kJ/mol (6%) on average, 13 of them by over 10, and by at most 26. Converging and vibrating the structures again in a triple-zeta basis on every atom moved 21 smaller cases' barriers by 1.2 kJ/mol (1.4%) on average, and by at most 4. The forces leave out the grid's response. Adding it, on a finer grid, moved 34 structures' free energies by 0.3 kJ/mol on average (0.4% of a typical barrier), and by at most 3.", "separate_reactants": {"about": "The zero of every level is the cluster alone at 1 mol/L, and the etchant together with its waters at 1 mol/L, each in the continuum. The etchant's waters are arranged as in a further search, for forms with fewer hydrogen bonds, whose softer vibrations lower the free energy. ", "cluster": {"centre": "Ge2", "centre's_charge": -0.08, "centre's_neighbours": [{"atoms": "Ge2–Si3", "group": "SiH₃, which leaves", "length_ang": 2.39, "bond_order": 0.99, "charge": 0.45}, {"atoms": "Ge2–Si1", "group": "SiH₃", "length_ang": 2.39, "bond_order": 0.99, "charge": 0.45, "angle_from_the_leaving_atom": 110}, {"atoms": "Ge2–Ge4", "group": "GeH₃", "length_ang": 2.44, "bond_order": 0.99, "charge": 0.29, "angle_from_the_leaving_atom": 110}, {"atoms": "Ge2–H8", "group": "H", "length_ang": 1.547, "bond_order": 0.96, "charge": -0.06, "angle_from_the_leaving_atom": 109}], "highest_filled_eV": -9.432, "lowest_empty_eV": 1.057}, "etchant_with_its_waters": {"molecules": "HO₂⁻ + 3 H₂O", "highest_filled_eV": -8.871, "imaginary_modes_counted_as_real_per_cm": ["54i"]}}, "mechanism": "oxidation in several steps", "lowest_path_found": [{"point": "the reactants' complex", "molecules": "Ge₂Si₂H₁₀ + HO₂⁻ + 3 H₂O", "free_energy_at_25_C_kJ_per_mol": {"ωB97M-V": 32.1, "PBE0-D3(BJ)": 32.6, "r²SCAN-D4": 32.1, "LC-ωPBE-D3(BJ)": 33.5, "ωB97M-V in C-PCM": 43.7}, "energy_without_thermal_terms_by_ωB97M-V_kJ_per_mol": -26.9, "centre": "Ge2", "centre's_charge": -0.08, "centre's_neighbours": [{"atoms": "Ge2–Si4", "group": "SiH₃, which leaves", "length_ang": 2.392, "bond_order": 0.99, "charge": 0.45}, {"atoms": "Ge2–Si1", "group": "SiH₃", "length_ang": 2.39, "bond_order": 0.99, "charge": 0.44, "angle_from_the_leaving_atom": 109}, {"atoms": "Ge2–Ge3", "group": "GeH₃", "length_ang": 2.441, "bond_order": 0.99, "charge": 0.29, "angle_from_the_leaving_atom": 109}, {"atoms": "Ge2–H13", "group": "H", "length_ang": 1.549, "bond_order": 0.96, "charge": -0.06, "angle_from_the_leaving_atom": 108}], "imaginary_modes_counted_as_real_per_cm": ["27i"]}, {"point": "saddle 1", "what": "Between the two ends of its descents, Si4–O5 forms.", "unstable_mode_per_cm": "47i", "that_mode_mostly_changes": ["Si4–O5"], "free_energy_at_25_C_kJ_per_mol": {"ωB97M-V": 46.5, "PBE0-D3(BJ)": 49.8, "r²SCAN-D4": 46.1, "LC-ωPBE-D3(BJ)": 53.4, "ωB97M-V in C-PCM": 42.2}, "energy_without_thermal_terms_by_ωB97M-V_kJ_per_mol": -27.8, "centre": "Ge2", "centre's_charge": -0.07, "centre's_neighbours": [{"atoms": "Ge2–Si4", "group": "SiH₃(O), which leaves", "length_ang": 2.384, "bond_order": 0.98, "charge": 0.49}, {"atoms": "Ge2–Si1", "group": "SiH₃", "length_ang": 2.388, "bond_order": 1.0, "charge": 0.45, "angle_from_the_leaving_atom": 116}, {"atoms": "Ge2–Ge3", "group": "GeH₃", "length_ang": 2.443, "bond_order": 0.99, "charge": 0.27, "angle_from_the_leaving_atom": 110}, {"atoms": "Ge2–H13", "group": "H", "length_ang": 1.556, "bond_order": 0.95, "charge": -0.09, "angle_from_the_leaving_atom": 110}], "other_changing_bonds": [{"atoms": "Si4–O5", "length_ang": 2.448, "bond_order": 0.13}], "other_imaginary_modes_counted_as_real_per_cm": ["72i"]}, {"point": "intermediate 1", "what": "an intermediate with the bond whole", "molecules": "Ge₂Si₂H₁₁O₂⁻ + 3 H₂O", "free_energy_at_25_C_kJ_per_mol": {"ωB97M-V": 23.4, "PBE0-D3(BJ)": 23.8, "r²SCAN-D4": 19.9, "LC-ωPBE-D3(BJ)": 40.5, "ωB97M-V in C-PCM": 7.6}, "energy_without_thermal_terms_by_ωB97M-V_kJ_per_mol": -45.3, "centre": "Ge2", "centre's_charge": -0.23, "centre's_neighbours": [{"atoms": "Ge2–Si4", "group": "SiH₃(O), which leaves", "length_ang": 2.638, "bond_order": 0.62, "charge": 0.76}, {"atoms": "Ge2–Si1", "group": "SiH₃", "length_ang": 2.409, "bond_order": 1.01, "charge": 0.38, "angle_from_the_leaving_atom": 118}, {"atoms": "Ge2–Ge3", "group": "GeH₃", "length_ang": 2.466, "bond_order": 0.98, "charge": 0.2, "angle_from_the_leaving_atom": 115}, {"atoms": "Ge2–H13", "group": "H", "length_ang": 1.578, "bond_order": 0.95, "charge": -0.11, "angle_from_the_leaving_atom": 121}]}, {"point": "held point 1", "what": "No lower saddle was found for this part, in which Ge2–Si4 breaks. In its place this is the structure relaxed with Ge2–Si4 held apart, from which DFT falls to the bonded side when it's let go.", "force_left_on_that_bond_eV_per_ang": 0.13, "free_energy_at_25_C_kJ_per_mol": {"ωB97M-V": 26.0, "PBE0-D3(BJ)": 38.9, "r²SCAN-D4": 33.3, "LC-ωPBE-D3(BJ)": 58.4, "ωB97M-V in C-PCM": 10.2}, "energy_without_thermal_terms_by_ωB97M-V_kJ_per_mol": -37.0, "centre": "Ge2", "centre's_charge": -0.49, "centre's_neighbours": [{"atoms": "Ge2–Si4", "group": "SiH₃(O), which leaves", "length_ang": 3.906, "bond_order": 0.05, "charge": 0.98}, {"atoms": "Ge2–Si1", "group": "SiH₃", "length_ang": 2.432, "bond_order": 1.03, "charge": 0.34, "angle_from_the_leaving_atom": 105}, {"atoms": "Ge2–Ge3", "group": "GeH₃", "length_ang": 2.497, "bond_order": 0.99, "charge": 0.16, "angle_from_the_leaving_atom": 81}, {"atoms": "Ge2–H13", "group": "H", "length_ang": 1.602, "bond_order": 0.94, "charge": -0.13, "angle_from_the_leaving_atom": 160}]}, {"point": "intermediate 2", "what": "an intermediate with the bond broken and nothing in its place", "molecules": "Ge₂SiH₇⁻ + SiH₄O₂ + 3 H₂O", "free_energy_at_25_C_kJ_per_mol": {"ωB97M-V": 17.9, "PBE0-D3(BJ)": 27.7, "r²SCAN-D4": 22.2, "LC-ωPBE-D3(BJ)": 48.3, "ωB97M-V in C-PCM": 7.9}, "energy_without_thermal_terms_by_ωB97M-V_kJ_per_mol": -56.4, "centre": "Ge2", "centre's_charge": -0.47, "centre's_neighbours": [{"atoms": "Ge2–Si4", "group": "SiH₃(O), which leaves", "length_ang": 4.277, "bond_order": 0, "charge": 1.0}, {"atoms": "Ge2–Si1", "group": "SiH₃", "length_ang": 2.43, "bond_order": 1.03, "charge": 0.34, "angle_from_the_leaving_atom": 72}, {"atoms": "Ge2–Ge3", "group": "GeH₃", "length_ang": 2.498, "bond_order": 0.99, "charge": 0.17, "angle_from_the_leaving_atom": 128}, {"atoms": "Ge2–H13", "group": "H", "length_ang": 1.599, "bond_order": 0.94, "charge": -0.13, "angle_from_the_leaving_atom": 135}], "imaginary_modes_counted_as_real_per_cm": ["23i"]}, {"point": "saddle 2", "what": "Between the two ends of its descents, Ge2–O5 forms and O5–O6 breaks.", "unstable_mode_per_cm": "432i", "that_mode_mostly_changes": ["O5–O6", "Ge2–O5"], "free_energy_at_25_C_kJ_per_mol": {"ωB97M-V": 56.0, "PBE0-D3(BJ)": 59.6, "r²SCAN-D4": 30.2, "LC-ωPBE-D3(BJ)": 102.0, "ωB97M-V in C-PCM": 47.2}, "energy_without_thermal_terms_by_ωB97M-V_kJ_per_mol": -15.1, "centre": "Ge2", "centre's_charge": -0.42, "centre's_neighbours": [{"atoms": "Ge2–Si4", "group": "SiH₃(O), which leaves", "length_ang": 5.212, "bond_order": 0, "charge": 1.03}, {"atoms": "Ge2–Si1", "group": "SiH₃", "length_ang": 2.426, "bond_order": 1.03, "charge": 0.35, "angle_from_the_leaving_atom": 120}, {"atoms": "Ge2–Ge3", "group": "GeH₃", "length_ang": 2.488, "bond_order": 0.99, "charge": 0.17, "angle_from_the_leaving_atom": 124}, {"atoms": "Ge2–O5", "group": "OH(O)", "length_ang": 2.873, "bond_order": 0.11, "charge": -0.4, "hydrogen_bonds_accepted": 1, "angle_from_the_leaving_atom": 15}, {"atoms": "Ge2–H13", "group": "H", "length_ang": 1.598, "bond_order": 0.94, "charge": -0.13, "angle_from_the_leaving_atom": 120}], "other_changing_bonds": [{"atoms": "O5–O6", "length_ang": 1.602, "bond_order": 0.88}]}, {"point": "the products' complex", "molecules": "Ge₂SiH₈O + SiH₃O⁻ + 3 H₂O", "free_energy_at_25_C_kJ_per_mol": {"ωB97M-V": -394.1, "PBE0-D3(BJ)": -377.5, "r²SCAN-D4": -390.5, "LC-ωPBE-D3(BJ)": -384.9, "ωB97M-V in C-PCM": -392.8}, "energy_without_thermal_terms_by_ωB97M-V_kJ_per_mol": -470.0, "centre": "Ge2", "centre's_charge": 0.53, "centre's_neighbours": [{"atoms": "Ge2–Si4", "group": "SiH₃(O), which leaves", "length_ang": 4.683, "bond_order": 0, "charge": 1.0}, {"atoms": "Ge2–Si1", "group": "SiH₃", "length_ang": 2.4, "bond_order": 0.97, "charge": 0.4}, {"atoms": "Ge2–Ge3", "group": "GeH₃", "length_ang": 2.445, "bond_order": 0.95, "charge": 0.25}, {"atoms": "Ge2–O5", "group": "OH", "length_ang": 1.828, "bond_order": 0.75, "charge": -0.88, "hydrogen_bonds_accepted": 1}, {"atoms": "Ge2–H13", "group": "H", "length_ang": 1.547, "bond_order": 0.94, "charge": -0.09}]}], "barrier": {"at_25_C_kJ_per_mol": {"ωB97M-V": 56.0, "PBE0-D3(BJ)": 59.6, "r²SCAN-D4": 46.1, "LC-ωPBE-D3(BJ)": 102.0, "ωB97M-V in C-PCM": 47.2}, "range_over_the_methods_kJ_per_mol": 55.9, "that_range_as_percent_of_ωB97M-V's_barrier": 100, "by_ωB97M-V_it_runs": "from the separate reactants to saddle 2", "its_parts_by_ωB97M-V_kJ_per_mol": {"energy_in_a_vacuum": -111.3, "the_continuum": 96.2, "zero_point_energy": 10.4, "thermal_enthalpy": -3.5, "minus_T_times_entropy": 64.2}, "the_same_rise_by_the_structures'_B3LYP-D4_kJ_per_mol": 63.4}, "rates": [{"celsius": 25, "barrier_by_ωB97M-V_kJ_per_mol": 56.0, "log10_of_the_rate_per_second_with_1_mol_per_L_of_etchant": {"ωB97M-V": 3.0, "PBE0-D3(BJ)": 2.3, "r²SCAN-D4": 4.7, "LC-ωPBE-D3(BJ)": -5.1, "ωB97M-V in C-PCM": 4.5}, "log10_of_the_dilute_rate_constant_from_the_separate_reactants_by_ωB97M-V_L_per_mol_s": 3.0}, {"celsius": 80, "barrier_by_ωB97M-V_kJ_per_mol": 67.2, "log10_of_the_rate_per_second_with_1_mol_per_L_of_etchant": {"ωB97M-V": 2.9, "PBE0-D3(BJ)": 2.4, "r²SCAN-D4": 4.3, "LC-ωPBE-D3(BJ)": -3.9, "ωB97M-V in C-PCM": 4.2}}], "another_path": {"mechanism": "oxidation in several steps", "points": ["the reactants' complex", "saddle 1", "intermediate 1", {"point": "saddle 3", "what": "Between the two ends of its descents, Ge2–O6 forms, Ge2–Si4 breaks and O5–O6 breaks.", "unstable_mode_per_cm": "354i", "that_mode_mostly_changes": ["O5–O6", "Ge2–O6"], "free_energy_at_25_C_kJ_per_mol": {"ωB97M-V": 60.2, "PBE0-D3(BJ)": 53.8, "r²SCAN-D4": 28.3, "LC-ωPBE-D3(BJ)": 95.0, "ωB97M-V in C-PCM": 51.1}, "energy_without_thermal_terms_by_ωB97M-V_kJ_per_mol": -11.9, "centre": "Ge2", "centre's_charge": -0.25, "centre's_neighbours": [{"atoms": "Ge2–Si4", "group": "SiH₃(O), which leaves", "length_ang": 2.863, "bond_order": 0.35, "charge": 0.86}, {"atoms": "Ge2–Si1", "group": "SiH₃", "length_ang": 2.413, "bond_order": 1.01, "charge": 0.38, "angle_from_the_leaving_atom": 127}, {"atoms": "Ge2–Ge3", "group": "GeH₃", "length_ang": 2.469, "bond_order": 0.99, "charge": 0.2, "angle_from_the_leaving_atom": 116}, {"atoms": "Ge2–O6", "group": "O(O)(Si)", "length_ang": 2.73, "bond_order": 0.13, "charge": -0.57, "hydrogen_bonds_accepted": 1, "angle_from_the_leaving_atom": 36}, {"atoms": "Ge2–H13", "group": "H", "length_ang": 1.585, "bond_order": 0.94, "charge": -0.12, "angle_from_the_leaving_atom": 107}], "other_changing_bonds": [{"atoms": "O5–O6", "length_ang": 1.605, "bond_order": 0.86}]}, "the products' complex"], "barrier_at_25_C_kJ_per_mol": {"ωB97M-V": 60.2, "PBE0-D3(BJ)": 53.8, "r²SCAN-D4": 46.1, "LC-ωPBE-D3(BJ)": 95.0, "ωB97M-V in C-PCM": 51.1}}, "net_reaction": {"about": "That bond's reaction with the neutral reagent, between separate molecules in the continuum with no explicit water, each at 1 mol/L but for water, which is pure. The path's own products may differ from these, as by taking up water. Against eight measured equilibria, ωB97M-V's net reactions are 28 kJ/mol (109%) too favourable for the four in which HF replaces a borate's OH, and 6 (47%) off on average for the rest.", "smiles": "OO + [SiH3][GeH]([SiH3])[GeH3] >> O + [SiH3][O][GeH]([SiH3])[GeH3]", "free_energy_at_25_C_kJ_per_mol": {"ωB97M-V": -412.6, "PBE0-D3(BJ)": -391.3, "r²SCAN-D4": -402.4, "LC-ωPBE-D3(BJ)": -405.5, "CCSD(T)": -418.0, "ωB97M-V in C-PCM": -410.0}, "energy_without_thermal_terms_by_ωB97M-V_kJ_per_mol": -426.3}, "starts_in_the_search": 8946, "series": ["GeH–SiH₃, with SiH₃ or GeH₃ on the centre, in which what changes is the number of GeH₃ groups on the centre", "GeH(GeH₃)(SiH₃)–SiH₃ with each etchant"], "structures_ang": {"the separate cluster": ["Si 0.939 -1.906 0.818", "Ge -0.486 -0.023 0.448", "Si 0.721 2.012 0.784", "Ge -1.411 -0.095 -1.809", "H 0.193 -3.178 0.631", "H 1.500 -1.887 2.195", "H 2.068 -1.877 -0.148", "H -1.654 -0.079 1.461", "H 1.845 2.096 -0.185", "H -0.163 3.190 0.580", "H 1.283 2.078 2.159", "H -2.207 -1.397 -2.033", "H -0.274 -0.036 -2.849", "H -2.354 1.102 -2.052"], "the reactants' complex": ["Si -1.463 1.625 -0.322", "Ge -1.382 -0.573 -1.257", "Ge -0.380 -2.244 0.212", "Si -3.599 -1.271 -1.824", "O 3.017 -0.475 1.375", "O 2.060 0.546 0.947", "O 2.348 0.599 -1.667", "O 3.273 2.815 1.510", "O 0.302 0.583 2.900", "H -2.235 1.602 0.947", "H -0.112 2.176 -0.058", "H -2.162 2.532 -1.272", "H -0.552 -0.525 -2.563", "H -0.911 -3.647 -0.158", "H 1.156 -2.274 0.072", "H -0.740 -1.979 1.688", "H -3.579 -2.609 -2.473", "H -4.245 -0.307 -2.754", "H -4.430 -1.361 -0.595", "H 2.558 -1.302 1.147", "H 2.203 0.565 -0.669", "H 1.584 0.141 -2.045", "H 3.800 3.034 0.728", "H 2.826 1.941 1.282", "H -0.299 -0.153 2.715", "H 0.962 0.564 2.136"], "saddle 1": ["Si 1.127 -0.495 -2.814", "Ge 1.712 -1.352 -0.664", "Ge 2.937 0.366 0.568", "Si -0.076 -2.198 0.666", "O -1.118 -0.094 -0.028", "O -1.843 -0.295 -1.276", "O -2.311 2.925 1.859", "O -0.409 2.428 -0.148", "O -3.014 0.210 1.720", "H 0.153 -1.366 -3.523", "H 0.582 0.882 -2.741", "H 2.361 -0.442 -3.649", "H 2.751 -2.482 -0.923", "H 3.841 1.203 -0.365", "H 3.841 -0.269 1.649", "H 1.975 1.339 1.284", "H 0.462 -3.525 1.149", "H -1.297 -2.623 -0.071", "H -0.316 -1.474 1.939", "H -1.972 -1.261 -1.291", "H -2.630 1.996 1.913", "H -1.603 2.869 1.178", "H 0.510 2.475 0.155", "H -0.634 1.442 -0.130", "H -2.765 -0.310 2.498", "H -2.266 0.049 1.047"], "intermediate 1": ["Si 1.368 1.856 3.699", "Ge 1.496 -0.185 2.426", "Ge 3.634 0.177 1.252", "Si -0.538 -0.774 0.853", "O -1.838 -1.302 -0.312", "O -2.953 -0.369 -0.338", "O -1.386 -2.342 -2.742", "O -1.366 -0.096 -4.270", "O -2.194 1.462 -2.187", "H 2.570 2.189 4.523", "H 1.157 3.032 2.801", "H 0.214 1.862 4.649", "H 1.963 -1.196 3.545", "H 3.520 1.302 0.186", "H 4.109 -1.076 0.464", "H 4.849 0.583 2.135", "H -1.424 -0.774 2.046", "H -0.301 0.539 0.195", "H 0.195 -2.003 0.436", "H -2.666 0.302 -1.018", "H -1.576 -1.976 -1.834", "H -2.107 -2.963 -2.922", "H -2.039 -0.160 -4.964", "H -1.402 -0.965 -3.790", "H -1.410 1.925 -1.856", "H -1.877 0.952 -2.977"], "held point 1": ["Si 3.943 0.289 1.868", "Ge 2.191 -0.934 3.030", "Ge 1.053 1.170 3.746", "Si -0.839 -1.001 0.566", "O -2.093 -0.839 -0.571", "O -2.597 0.523 -0.495", "O -2.747 -1.984 -3.014", "O -1.492 -0.110 -4.552", "O -1.327 1.662 -2.499", "H 5.063 -0.595 1.407", "H 3.427 0.915 0.608", "H 4.636 1.414 2.580", "H 3.027 -1.062 4.389", "H 1.899 2.319 4.386", "H -0.084 0.936 4.792", "H 0.314 1.880 2.569", "H -1.374 -0.722 1.914", "H 0.248 -0.065 0.216", "H -0.455 -2.417 0.387", "H -2.119 0.966 -1.267", "H -2.519 -1.639 -2.122", "H -2.351 -2.868 -3.049", "H -2.102 0.182 -5.246", "H -1.966 -0.839 -4.077", "H -0.388 1.766 -2.284", "H -1.350 1.052 -3.283"], "intermediate 2": ["Si 0.714 2.667 -0.792", "Ge -1.252 1.238 -0.764", "Ge -0.571 0.131 -2.897", "Si 0.636 0.976 3.064", "O -0.104 -1.452 2.906", "O 0.810 -0.511 2.275", "O 1.652 -1.524 -0.191", "O -0.517 -3.090 -0.841", "O -1.908 -1.595 1.018", "H 1.021 3.408 -2.059", "H 0.687 3.732 0.262", "H 1.959 1.885 -0.507", "H -2.189 2.318 -1.481", "H -0.636 0.953 -4.224", "H 0.904 -0.383 -2.866", "H -1.383 -1.162 -3.228", "H 1.607 1.834 2.355", "H -0.750 1.471 2.930", "H 0.991 0.811 4.492", "H -0.824 -1.536 2.195", "H 1.637 -0.810 -0.849", "H 1.368 -1.101 0.648", "H -0.814 -2.802 -1.719", "H 0.301 -2.560 -0.667", "H -1.839 -0.702 0.596", "H -1.499 -2.195 0.345"], "saddle 2": ["Si 1.956 -1.447 2.340", "Ge 0.660 0.493 1.678", "Ge -1.509 -0.418 2.484", "Si 1.384 2.583 -3.042", "O 0.737 0.980 -1.153", "O 0.602 1.138 -2.741", "O -1.945 1.218 -0.896", "O 0.551 -1.795 -1.295", "O -2.189 -1.511 -1.156", "H 1.703 -2.584 1.394", "H 3.434 -1.216 2.259", "H 1.739 -2.043 3.699", "H 0.969 1.356 2.987", "H -1.680 -0.700 4.010", "H -1.881 -1.775 1.812", "H -2.718 0.506 2.136", "H 2.798 2.530 -2.600", "H 0.699 3.713 -2.371", "H 1.313 2.739 -4.516", "H -0.230 1.125 -0.925", "H -2.217 1.423 0.012", "H -2.123 0.248 -0.991", "H 0.881 -2.218 -0.486", "H 0.733 -0.835 -1.167", "H -1.218 -1.695 -1.203", "H -2.446 -1.814 -0.270"], "the products' complex": ["Si 0.664 2.603 -1.110", "Ge 0.477 0.420 -2.091", "Ge 2.443 -1.011 -1.837", "Si -2.106 1.412 1.688", "O -0.960 -0.427 -1.343", "O -1.144 0.223 1.179", "O -1.377 -2.279 1.986", "O 1.387 0.039 1.971", "O -0.596 -3.070 -0.609", "H 1.443 3.482 -2.023", "H 1.356 2.550 0.200", "H -0.688 3.189 -0.921", "H 0.095 0.522 -3.586", "H 2.709 -1.330 -0.351", "H 3.694 -0.309 -2.408", "H 2.246 -2.346 -2.585", "H -1.344 2.601 2.183", "H -2.994 0.988 2.817", "H -3.013 1.918 0.611", "H -1.055 -0.161 -0.372", "H -0.695 -2.404 2.661", "H -1.308 -1.310 1.724", "H 1.854 -0.337 1.209", "H 0.440 0.132 1.662", "H -0.836 -2.930 0.334", "H -0.694 -2.165 -0.988"], "saddle 3": ["Si 0.678 1.737 -1.563", "Ge -0.863 -0.116 -1.685", "Ge -2.966 0.974 -0.986", "Si -0.430 -2.778 -0.728", "O 1.393 -2.313 1.276", "O 0.459 -1.617 0.172", "O 1.473 1.614 2.495", "O 3.156 -0.178 1.278", "O -0.711 0.052 2.024", "H 0.591 2.428 -0.243", "H 0.501 2.803 -2.596", "H 2.097 1.283 -1.689", "H -1.106 -0.213 -3.248", "H -3.371 2.277 -1.733", "H -4.195 0.032 -1.105", "H -2.917 1.377 0.517", "H -1.913 -2.835 -0.607", "H -0.013 -3.061 -2.128", "H -0.001 -4.015 0.008", "H 2.063 -1.584 1.300", "H 1.392 2.398 1.930", "H 0.635 1.107 2.339", "H 2.597 0.523 1.698", "H 3.256 0.106 0.356", "H -1.440 0.537 1.605", "H -0.365 -0.540 1.314"]}, "run_times": ["search by a learned potential (OrbMol-v2) plus a model of solvation (26 atoms): 714 s on 32 vCPUs (Intel Xeon).", "convergence of saddles, with the descents to their ends, by B3LYP-D4 in C-PCM water, in PySCF, 5 runs (26 atoms): 474 to 1,262 s each on 8 vCPUs (AMD EPYC, Intel Xeon).", "relaxation of the lowest candidates by B3LYP-D4 in C-PCM water, in PySCF, 5 runs (15 to 26 atoms): 176 to 812 s each on 8 vCPUs (AMD EPYC, Intel Xeon).", "vibrations by B3LYP-D4 in C-PCM water, in PySCF, 10 runs (14 to 26 atoms): 140 to 1,262 s each on 16 vCPUs (AMD EPYC, Intel Xeon).", "search by a learned potential (OrbMol-v2) plus a model of solvation, 3 runs (12 to 15 atoms): 28 to 329 s each on 16 vCPUs (AMD EPYC).", "relaxation of the lowest candidates by B3LYP-D4 in C-PCM water, in PySCF, 4 runs (3 to 14 atoms): 17 to 139 s each on 4 vCPUs (AMD EPYC).", "vibrations by B3LYP-D4 in C-PCM water, in PySCF, 3 runs (3 to 12 atoms): 7 to 170 s each on 4 vCPUs (AMD EPYC).", "search by a learned potential (OrbMol-v2) plus a model of solvation, 2 runs (3 to 4 atoms): 10 to 60 s each on 4 vCPUs (AMD EPYC).", "def2-TZVPD single points in PySCF, in four functionals in SMD water, and in ωB97M-V also in C-PCM and a vacuum, 13 runs (3 to 26 atoms): 18 to 1,012 s each on 4 vCPUs (AMD EPYC, Intel Xeon)."]}